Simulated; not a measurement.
{"formula": "Ca2Ag3Au", "space_group": "Cm", "property": "surface energy and work function", "of": {"face": "(2 0 -1)", "terminations": ["CaAg, with Au at 0.89 Å beneath it as cut", "CaAg, with Ag at 0.91 Å beneath it as cut"]}, "method": {"name": "r²SCAN on a slab", "program": "dft", "known_error": "In our r²SCAN tests, work functions were 0.2 eV too low on average and up to 0.7 (37 faces of 16 crystals), and five elements' mean surface energies within 21% of measurement; compounds' are untested."}, "notes": ["The surface stress is rough: in our test on one face of a metal, it went from 0.8 to 1.9 N/m with the mesh and the thickness.", "The cut breaks 19.5 Ca–Ag (3.16 to 3.35 Å), 3.9 Ag–Ag (2.74 Å), 3.9 Ca–Au (3.14 Å) and 3.9 Ca–Ca (3.72 Å) bonds per nm², for the two new faces together.", "The slab's two sides differ, so its energy and stress are their means, and any pair of numbers is in the order of the terminations.", "The slab is bare and stoichiometric. A learned potential (PET-OMat) chose its cut and starting positions, from which r²SCAN relaxed it, with its middle held. A reconstruction may have been missed, and no other thickness was tried.", "The values leave out spin–orbit coupling."], "values": {"mean_surface_energy_J_per_m2": 0.74, "work_function_eV": [3.01, 3.08], "mean_tensile_surface_stress_averaged_over_directions_N_per_m": 0.4, "outer_atoms_move_out_from_slab_middle_A": [{"Ca": -0.07, "Ag": -0.11}, {"Ag": -0.11, "Ca": -0.13}]}, "structure": {"cell": {"a": 10.769, "b": 4.649, "c": 7.194, "beta": 130.66}, "sites": [["Ca", "2a", 0, 0, 0], ["Ca", "2a", 0.0924, 0, 0.596], ["Ag", "2a", 0.3808, 0, 0.5847], ["Ag", "2a", 0.385, 0, 0.1902], ["Ag", "2a", 0.7072, 0, 0.3999], ["Au", "2a", 0.7056, 0, 0.9933]], "relaxed_in": "r²SCAN", "starting_structure": "a calculated one from the Open Quantum Materials Database", "slab": {"atoms": 18, "thickness_A": 16.0, "surface_cell": {"a": 4.65, "b": 5.97, "gamma": 112.9}}}, "ground_state": {"method": "r²SCAN", "program": "dft", "energy_above_hull_meV_per_atom": 21, "magnetic_order": "none"}, "notes_on_the_results": {"notes": ["Another cut of this face gives 0.76 J/m², as the mean of its two sides."]}, "run_times": {"this_property": ["The learned potential PET-OMat, first guess at the structure, which DFT may not use (6 atoms): 10 s on 4 vCPUs (AMD EPYC).", "The learned potential PET-OMat, screening and relaxations of candidate slabs, 4 runs (at most 112 atoms): from 29 s (1 face) to 4.2 min (14 faces) on 16 vCPUs (AMD EPYC), summing to 6.1 min.", "r²SCAN relaxation in a fixed cell, 5 runs (cell with vacuum, 4 steps): from 39 s (18 atoms, 64 k-points) to 1.9 min (30 atoms, 30 k-points) on 16 vCPUs (Intel Xeon), summing to 5.3 min.", "r²SCAN single point, 8 runs: from 33 s (6 atoms, 12×12×12 k-mesh) to 2.7 min (30 atoms, 56 k-points, cell with vacuum) on 16 vCPUs (Intel Xeon), summing to 11 min.", "Together these used 6.0 vCPU-hours.", "These runs were for 5 cuts of its faces together."]}}